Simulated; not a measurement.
{"formula": "K3PaU2S6", "space_group": "C2/m", "property": "magnetic ground state among collinear orders", "method": {"name": "r²SCAN+rVV10", "program": "dft", "known_error": "On compounds of Ce, Yb and the actinides in our tests, it told rightly whether a magnet has a net moment or is an antiferromagnet in 29 of 41, and gave moments to 30 of 43 that have no magnetic order. Its competing phases and elements may have used any of our builds. Put on one zero, their energies agreed within 0.13 meV per atom in nine of ten, but about one magnetic run in fifty ended in another state."}, "notes": ["The moments are spins alone, and a site's is that within a sphere whose radius is about 0.4 of its atom's shortest bond.", "The values with spin–orbit coupling rest on a further run, with no atom moved and the spins started along c. All the others leave it out. A small change in an actinide's spin doesn't show that the coupling matters little.", "Few compounds of Pa have been made, so a missing competing phase is likelier than usual.", "A partly filled 5f shell has several states in r²SCAN, and a calculation can end in one that is up to 0.1 eV per atom above the lowest, with another gap and another ranking of the magnetic orders.", "The moments on protactinium and uranium are the spins alone, without the orbital moment, which opposes the spin and is usually as large or larger. The real moments on protactinium and uranium, and their order, may be quite different, or they may vanish.", "r²SCAN puts the filled 5f levels of protactinium and uranium too high and the empty ones too low, which can close a gap.", "r²SCAN+rVV10 can give a metal moments that are too large, or that the real one lacks, and can choose the wrong order."], "caution": "Some of these results are doubtful; see the notes after them.", "values": {"magnetic_order": "antiferromagnetic", "kind_of_order_is_decided_in_this_method": true, "net_moment_μB_per_formula_unit": 0.0, "site_moments_μB": {"Pa": [1.11, -1.11], "U": [2.53, -2.53]}, "with_spin_orbit": {"sizes_of_spin_moments_μB": {"Pa": 1.01, "U": 2.39}}, "without_it_on_the_same_k_points": {"sizes_of_spin_moments_μB": {"Pa": 1.11, "U": 2.53}}, "list_of_orders": [{"order": "the ground state's order (spins opposed in none of the U–U pairs at 4.03 Å and all of the Pa–U pairs at 7.77 Å)", "energy_meV_per_magnetic_atom": -5.3}, {"order": "parallel spins", "energy_meV_per_magnetic_atom": 0}, {"order": "spins opposed in 1/3 of the U–U pairs at 4.03 Å and all of the Pa–U pairs at 7.77 Å", "energy_meV_per_magnetic_atom": 41}, {"order": "spins opposed in all of the U–U pairs at 4.03 Å and half of the Pa–U pairs at 7.77 Å", "energy_meV_per_magnetic_atom": 82}]}, "structure": {"cell": {"a": 6.976, "b": 12.086, "c": 7.773, "beta": 107.42}, "sites": [["K", "2a", 0, 0, 0], ["K", "4g", 0, 0.3321, 0], ["Pa", "2d", 0, 0.5, 0.5], ["U", "4h", 0, 0.1665, 0.5], ["S", "4i", 0.2431, 0, 0.7124], ["S", "8j", 0.2346, 0.336, 0.712]], "relaxed_in": "r²SCAN+rVV10", "starting_structure": "a calculated one from the Alexandria database"}, "ground_state": {"method": "r²SCAN+rVV10", "program": "dft", "energy_above_hull_meV_per_atom": 17}, "notes_on_the_results": {"notes": ["By their coarse meshes of k-points, the list's energies can be several meV off.", "Spins are parallel out to 6.98 Å, and opposed in all of the Pa–U pairs at 7.77 Å and in all of the Pa–Pa pairs at 7.77 Å. The spins form alternating (001) layers, 7.4 Å apart.", "This is the lowest state found from 14 collinear starts. The list's distances and energies, per Pa or U atom, are from rougher runs with fewer k-points, on the structure relaxed from parallel spins. With the full k-points, and relaxed only where that promised a gain, this state lies 5.9 meV per Pa or U atom below parallel spins. Relaxing this order promised next to no gain, so its structure is the one to which the parallel start relaxed. The list leaves out further states, from +54 up.", "Spin–orbit coupling takes the ground state's density of states at the Fermi level from 0.40 to 0.26 per eV per atom."]}}